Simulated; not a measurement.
{"formula": "TaP4", "space_group": "C2/c", "property": "electric field gradients and quadrupole couplings", "method": {"name": "r²SCAN", "program": "dft", "known_error": "In our tests on 74 crystals, 83 quadrupole couplings of various elements lay typically 10% from the measured ones, and within 25% four times in five, though small ones can be far off."}, "notes": ["The gradients are for atoms at rest. Vzz is the tensor's principal value of largest size. A coupling is the size of eQVzz/h, for the isotope's tabulated quadrupole moment Q (Stone, IAEA, INDC(NDS)-0833, 2021). A site's number counts its element's sites in the structure's order.", "Spin–orbit coupling is left out, which can move the gradients at and beside Ta. In our tests it moved some heavy elements' by next to nothing, and Bi's in Bi₂Se₃ by over half."], "caution": "Some of these results are doubtful; see the notes after them.", "structure": {"cell": {"a": 5.391, "b": 11.426, "c": 6.008, "beta": 110.95}, "sites": [["Ta", "4e", 0, 0.0631, 0.25], ["P", "8f", 0.2198, 0.4071, 0.3168], ["P", "8f", 0.222, 0.273, 0.8123]], "relaxed_in": "r²SCAN", "starting_structure": "a calculated one from the Open Quantum Materials Database"}, "values": {"sites": {"Ta": {"Vzz_1e21_V_per_m2": 11.5, "asymmetry": 0.03, "Vzz_axis": "at 60° to its shortest bond (to P)", "isotope": "181Ta", "quadrupole_coupling_size_MHz": 879, "highest_NQR_line_MHz": 188}, "P1": {"Vzz_1e21_V_per_m2": -8.48, "asymmetry": 0.88}, "P2": {"Vzz_1e21_V_per_m2": -7.06, "asymmetry": 0.2}}}, "ground_state": {"method": "r²SCAN", "program": "dft", "energy_above_hull_meV_per_atom": 75, "magnetic_order": "none"}, "notes_on_the_results": {"notes": ["By Löwdin's projections, Ta's d orbitals hold 4.30 electrons, and dxy + dx²−y² − (dxz + dyz)/2 − dz² is +0.15, with z along the axis of Vzz. These counts move charge from anions to cations, so they compare only between sites with like neighbours, and to about 0.03 electron. A positive imbalance makes Vzz more positive, but uneven p orbitals, which aren't counted, often outweigh it.", "At P1 and P2, a coarser mesh of k-points may change the gradient by up to a quarter, or by 0.04 × 10²¹ V/m² where it is small.", "Where the asymmetry is near 1, Vzz's sign and axis say little."]}, "run_times": {"this_property": ["r²SCAN single point with electric field gradients, 2 runs (10 atoms): 12 s (1,080 k-points) and 22 s (2,520 k-points) on 16 vCPUs (AMD EPYC).", "r²SCAN single point (10 atoms, 525 k-points): 12 s on 16 vCPUs (Intel Xeon).", "Together these used 12 vCPU-minutes."]}}